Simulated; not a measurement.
{"formula": "Ca6Sb3O2", "space_group": "I4/mmm", "property": "electric field gradients and quadrupole couplings", "method": {"name": "r²SCAN+rVV10", "program": "dft", "known_error": "In our tests on 74 crystals, 83 quadrupole couplings of various elements lay typically 10% from the measured ones, and within 25% four times in five, though small ones can be far off."}, "notes": ["The gradients are for atoms at rest. Vzz is the tensor's principal value of largest size. A coupling is the size of eQVzz/h, for the isotope's tabulated quadrupole moment Q (Stone, IAEA, INDC(NDS)-0833, 2021). A site's number counts its element's sites in the structure's order.", "Spin–orbit coupling is left out, which can move the gradients at and beside Sb. In our tests it moved some heavy elements' by next to nothing, and Bi's in Bi₂Se₃ by over half."], "caution": "Some of these results are doubtful; see the notes after them.", "structure": {"cell": {"a": 4.676, "c": 25.072}, "sites": [["Ca", "4e", 0, 0, 0.3073], ["Ca", "8g", 0, 0.5, 0.0858], ["Sb", "2a", 0, 0, 0], ["Sb", "4e", 0, 0, 0.1789], ["O", "4e", 0, 0, 0.398]], "relaxed_in": "r²SCAN+rVV10", "starting_structure": "a calculated one from the Alexandria database"}, "values": {"sites": {"Ca1": {"Vzz_1e21_V_per_m2": -4.3, "asymmetry": 0.0, "isotope": "43Ca", "quadrupole_coupling_size_MHz": 4.24, "highest_NQR_line_MHz": 0.909}, "Ca2": {"Vzz_1e21_V_per_m2": -4.35, "asymmetry": 0.29, "isotope": "43Ca", "quadrupole_coupling_size_MHz": 4.29, "highest_NQR_line_MHz": 0.912}, "Sb1": {"Vzz_1e21_V_per_m2": 2.52, "asymmetry": 0.0, "Vzz_axis": "along c", "isotope": "121Sb", "quadrupole_coupling_size_MHz": 33.1, "highest_NQR_line_MHz": 9.92}, "Sb2": {"Vzz_1e21_V_per_m2": -2.66, "asymmetry": 0.0, "Vzz_axis": "along c (towards a neighbouring Ca)", "isotope": "121Sb", "quadrupole_coupling_size_MHz": 34.9, "highest_NQR_line_MHz": 10.5}, "O": {"Vzz_1e21_V_per_m2": -0.83, "asymmetry": 0.0, "isotope": "17O", "quadrupole_coupling_size_MHz": 0.516, "highest_NQR_line_MHz": 0.155}}}, "ground_state": {"method": "r²SCAN+rVV10", "program": "dft", "energy_above_hull_meV_per_atom": 85, "magnetic_order": "none"}, "notes_on_the_results": {"notes": ["At Sb1, a coarser mesh of k-points changes the gradient by 10%.", "At Sb2, a coarser mesh of k-points changes the gradient by 8%.", "By Löwdin's projections, Sb1's p orbital along the axis of Vzz holds 1.35 electrons, and the two across it 1.41 each on average; Sb2's p orbital along the axis of Vzz holds 1.40 electrons, and the two across it 1.37 each on average. These counts move charge from anions to cations, so they compare only between sites with like neighbours, and to about 0.03 electron. In our tests an imbalance of under 0.2 electron followed the gradient poorly.", "At Ca1, Ca2 and O, a coarser mesh of k-points may change the gradient by up to a quarter, or by 0.04 × 10²¹ V/m² where it is small."]}, "run_times": {"this_property": ["r²SCAN+rVV10 single point with electric field gradients (11 atoms, 675 k-points): 11 s on 16 vCPUs (AMD EPYC).", "r²SCAN+rVV10 single point with electric field gradients (11 atoms, 324 k-points): 30 s on 4 vCPUs (AMD EPYC).", "r²SCAN+rVV10 single point (11 atoms, 324 k-points): 37 s on 4 vCPUs (AMD EPYC).", "Together these used 7.4 vCPU-minutes."]}}